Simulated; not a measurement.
{"formula": "CaMgSiO4", "space_group": "Pnma", "property": "elastic stiffness", "method": {"name": "r²SCAN, from the stresses under strains of about 1% with the atoms relaxed, at 0 K", "program": "dft", "known_error": "In our tests of r²SCAN on semiconductors and insulators without moments, the bulk modulus was typically 6% from the measured one (167 crystals), and the shear modulus 4%, mostly too high (57)."}, "notes": ["The constants are the independent ones, in Voigt's notation, with x along a and y in the plane of a and b.", "The remaining notes are on the crystal's structure and ground state.", "A crystal with this formula and space group has been made, but this one began from another, predicted structure, and needn't have the same arrangement of atoms.", "The gap in r²SCAN is typically 20 to 30% too narrow, by our tests."], "caution": "The crystal's structure or ground state is in some doubt; see the notes after the results.", "values": {"bulk_modulus_GPa": null, "shear_modulus_GPa": null, "young_modulus_GPa": null, "poisson_ratio": null, "elastically_stable": false, "elastic_constants_GPa": {"C11": 226, "C12": 51.0, "C13": 77.4, "C22": 232, "C23": 73.7, "C33": 234, "C44": -9.4, "C55": 77.8, "C66": 51.3}, "density_g_per_cm3": 3.28}, "measured": ["Measured: density 3.116 g/cm³ (monticellite (olivine), single crystal, 298 K).", "Measured: density 3.04 g/cm³ (olivine, from X-ray cell).", "Measured: density 3.046 g/cm³ (monticellite, 298 K)."], "structure": {"cell": {"a": 9.054, "b": 6.77, "c": 5.167}, "sites": [["Ca", "4c", 0.1449, 0.25, 0.475], ["Mg", "4a", 0, 0, 0], ["Si", "4c", 0.3192, 0.25, 0.9676], ["O", "4c", 0.1384, 0.25, 0.9432], ["O", "4c", 0.3801, 0.25, 0.2664], ["O", "8d", 0.1188, 0.5591, 0.3132]], "relaxed_in": "r²SCAN", "starting_structure": "a calculated one from the Alexandria database"}, "ground_state": {"method": "r²SCAN", "program": "dft", "energy_above_hull_meV_per_atom": 45, "magnetic_order": "none"}, "notes_on_the_results": {"notes": ["The crystal is mechanically unstable, and has no moduli: the strain ε₄ lowers its energy.", "The remaining notes are on the crystal's structure and ground state.", "The crystal lies 45 meV per atom above another structure of this formula, a measured one (COD 2101344) in space group Pnma too but with its atoms arranged differently."]}, "run_times": {"this_property": ["r²SCAN relaxation in a fixed cell for the elastic constants, 7 runs (28 atoms, 72 k-points): from 8 s (3 steps) to 43 s (5 steps) on 16 vCPUs, summing to 2.1 min."]}}